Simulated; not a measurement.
{"defect": "La in place of Al", "passivant": "H", "place": "1.1 Å into the amorphous Al₂O₃ from interface 1, amorphous InGaZnO₄ under amorphous Al₂O₃", "stack": "amorphous Al₂O₃ on amorphous InGaZnO₄", "series": ["H beside an impurity on one Al site of amorphous Al₂O₃ (at Al182) in a stack of amorphous Al₂O₃ on amorphous InGaZnO₄, by the impurity"], "model": "The clean cell has 270 atoms and is 11.0 × 11.0 Å in the plane. It repeats 14 Å of amorphous InGaZnO₄ and 11 Å of amorphous Al₂O₃, with no vacuum. The periodic stack has 14 Å of amorphous InGaZnO₄ and 11 Å of amorphous Al₂O₃, with two abrupt interfaces and no hydrogen. Both glasses were melted and quenched together, with walls to keep their cations from mixing, on the learned potential NEP89, and then annealed on the learned potential PET-MAD, while a restraint kept the layers from polarising along the normal. This one was chosen from 8 that r²SCAN relaxed, by their energies, gaps, built-in fields and odd coordinations. r²SCAN aged it by keeping whichever of 630 local disturbances lowered it, and relaxed its atoms and its period at a fixed area. The disorder of so small a cell leaves a built-in field of about 0.4 V/nm in the amorphous InGaZnO₄, in r²SCAN. It is one model of many possible local structures.", "method": "Plane-wave PAW DFT in our DFT code, with waves that fade out about a cutoff of 510 eV and end at 561, the one k-point (¼, ¼, ¼) and 0.01 eV of Gaussian smearing. The meta-GGA r²SCAN and the screened hybrid HSE06 each relaxed all the atoms, at a fixed lattice. The learned potential PET-MAD, which knows no charge, relaxed 46 starts of the bare defect and 78 with the passivant, and proposed their forms. Rough neutral single points, and then the relaxed states' orbitals, suggested which charges could be stable with the Fermi level between about 0.0 and 4.2 eV on HSE06's scale below. No charge past ±4 was tried, nor past ±2 in a cell that differs from the clean one only by an O atom or an added H. r²SCAN relaxed the likeliest forms, and any that were built by rule, with the charge 0 or −1 when bare and +1 or 0 with the passivant. In each charge that the bare defect or the passivated one held, it also relaxed any new form among the lowest two that another learned potential found from those forms and 32 or more distortions. For the bare and the passivated defect that search had two rounds, whose starts and forms are counted together, repeats included. The second had more and other distortions, and handed up to twice as many forms to r²SCAN. HSE06 relaxed the lowest of them, and further starts. Each charge's lowest state was then solved again with a free spin and a search for lower electronic states. A charge counts only if it stays at the defect, and its periodic images are removed by this study's own solution of Komsa and Pasquarello's model for layered dielectrics. The single points are only of the charges that HSE06 holds. So small a cell can't show a shallow level. A layer's band edges are calculated apart, in the same functional on a k-mesh, and lined up by the potential at its inner atoms. They are the bulk material's, and lack a thin layer's confinement, though a monolayer's are those of the lone sheet. A crystal's have r²SCAN's shift from spin–orbit coupling, which nothing else has, and a glass's lie in the tails of its bands. No energy has vibrations or temperature.", "known_errors": "Against 10 measured activation energies of H₂'s reaction with dangling bonds and of the H's loss, with zero-point terms, HSE06 was 0.35 eV off on average (16% of their size). That missed our marks, but beat predicting no change between like cases. The others' mean misses were: HISS 0.36 eV (17%), r²SCAN 0.39 eV (18%). At the Si and Ge of a channel, its barriers counted from H₂ in the gas were on average 0.33 eV too low (21%), and its energies to free an H atom 0.48 eV too high (18%). Some of the measured barriers count from H₂ dissolved in the oxide, which could move that first error by 0.1 eV (6%) either way. Those are all in Si, SiGe, SiC or SiO₂, and no other material's, passivant's or step's energy was checked. r²SCAN's anharmonic X–H stretches were on average 2.6% from 12 measured ones, some of them on free surfaces. That failed our check, as it did no better between like cases than predicting no change. Against 10 measured levels of dangling bonds at Si and SiC under SiO₂, HSE06 was 0.58 eV off on average (28% of the gap). That failed our check, as it did no better between like cases than predicting no change. On Si its +1/0 levels were on average 0.31 eV too low (28%), and its 0/−1 levels 0.13 eV too high (12%). On SiC those of a C adatom over a second-layer C, which may not be the measured centre, were 2.01 eV too high (62%). Against 46 measured levels of main-group defects in bulk crystals, placed in the middle of such stacks' channels, HSE06 gave a value for 43, and was 0.13 eV off on average (7% of the gap). That missed our marks, but beat predicting no change between like cases. Against 24 measured levels of transition metals placed likewise, HSE06 was 0.18 eV off on average (13% of the gap). That passed our check. Against 9 measured levels in insulators, which are less surely assigned, HSE06 gave a value for 7, and was 0.54 eV off on average (8% of the insulator's calculated gap), mostly too low. That missed our marks, but beat predicting no change between like cases. Against 36 measured valence offsets at insulators, HSE06 was 0.73 eV off on average (36% of their size), mostly too low. That missed our marks, but beat predicting no change between like cases. HSE06's isotropic hyperfine couplings were a median of 22% from 9 measured ones. That missed our marks, but beat predicting no change between like cases. This stack's HSE06 barrier for holes from amorphous InGaZnO₄ into amorphous Al₂O₃, as a mean over its interfaces, is 1.21 eV (127%) under one laboratory's measurement, and has the opposite sign, so which side's band edge is the higher is probably wrong here. A 4×4 k-mesh moved r²SCAN's formation energies of seven defects by up to 0.03 eV (about 1%) in a stack on Si that is 12 Å wide, and a Si vacancy's by 0.18 eV (about 5%) in one of 11 Å. The search for forms had one round unless the method says two, and it can miss a lower one, above all in a glass. After one round, a harder search put some charge over 0.1 eV lower in r²SCAN in 18 of 70 random defects, by 0.55 eV on average (19% of those formation energies) and up to 1.3. After two, a third round did so in 8 of 50 others, by 0.47 eV on average (23% of those formation energies) and up to 1.0. A state with fewer than two unpaired electrons had our DFT code's light search for lower electronic states, and its standard one lowered none of 180 such states. In 139 defects, VASP's r²SCAN levels on the same structures differed by 0.02 eV on average (0.8% of the first layer's HSE06 gap). In 73 cases drawn at random, a wider search from another seed found a passivated form over 0.1 eV lower in r²SCAN for 21, by up to 3.44 eV (74% of its binding energy). In 69 cases, VASP's r²SCAN binding energy on the same structures differed by 0.03 eV on average (0.5%).", "notes": ["The lone interstitial: In HSE06's charge +1 it brings the new bonds Ga9–O96, In21–O72, In39–O117 and O251–H271.", "In HSE06 the valence band of amorphous Al₂O₃ reaches into the gap of amorphous InGaZnO₄, to 0.35 eV, so a level or a Fermi level under that lies in that band.", "Bare: In HSE06 these atoms have left their sites in the clean stack, by up to 4.1 Å: in charge 0, O113, O119 and O268. The energies and levels of such a charge include that rearrangement.", "Bare: None of the other charges that were tried gave HSE06 a deep level in that range. This cell can't show a shallow level.", "Bare: The defect may have further levels in its own layer's wider gap, since a charge whose orbital lies in the bands of amorphous InGaZnO₄ can't be kept on it here.", "With the passivant: In HSE06 these atoms have left their sites in the clean stack, by up to 1.9 Å: in charge +1, Al179. The energies and levels of such a charge include that rearrangement.", "With the passivant: In HSE06's charge +1 the stack has rebonded well beyond the defect, and an atom over 5 Å away has moved by over 1 Å. Its energy and levels include that rearrangement.", "With the passivant: Other charges were tried only in r²SCAN, which gave none that HSE06 took up. This cell can't show a shallow level.", "With the passivant: The defect may have further levels in its own layer's wider gap, since a charge whose orbital lies in the bands of amorphous InGaZnO₄ can't be kept on it here."], "conventions": "Edges, levels and orbitals count from each functional's own valence edge of amorphous InGaZnO₄, where that layer comes nearest to the bare defect, though a lone interstitial inside that layer counts from the edge at its own place. A built-in field makes that edge vary with depth, which moves any energy that changes the charge. A binding energy is what it takes to remove the passivant, and a reaction energy is negative where passivation gives energy off. An energy at an edge or at mid-gap has the Fermi level there in amorphous InGaZnO₄, and each defect in its lowest held charge. Atoms keep their numbers in the clean stack, added ones follow those, and z runs across the layers. Each near atom is at its periodic image nearest the defect, so a bond may cross the cell's edge. An IAO charge is an atom's charge in our DFT code's intrinsic atomic orbitals.", "band_edges_eV": {"HSE06": {"amorphous InGaZnO₄": {"valence": 0.0, "conduction": 2.62}, "amorphous Al₂O₃": {"valence": 0.35, "conduction": 5.79}}, "HISS": {"amorphous InGaZnO₄": {"valence": 0.0, "conduction": 3.55}, "amorphous Al₂O₃": {"valence": 0.28, "conduction": 6.79}}, "TASK": {"amorphous InGaZnO₄": {"valence": 0.0, "conduction": 2.47}, "amorphous Al₂O₃": {"valence": 0.25, "conduction": 6.36}}, "r²SCAN": {"amorphous InGaZnO₄": {"valence": 0.0, "conduction": 1.51}, "amorphous Al₂O₃": {"valence": 0.32, "conduction": 4.69}}}, "binding_energy_eV": {"against a free H atom": {"at the valence edge": {"HSE06": 5.68, "HISS": 6.29, "r²SCAN": 4.74}, "at mid-gap": {"HSE06": 4.37, "HISS": 4.52, "r²SCAN": 3.98}, "at the conduction edge": {"HSE06": 3.06, "HISS": 2.74, "r²SCAN": 3.23}}}, "reaction_energy_at_mid-gap_eV": {"exchanging atoms with H₂ molecules": {"HSE06": -2.11, "HISS": -2.25, "r²SCAN": -1.65}}, "effect on the gap of amorphous InGaZnO₄": {"bare, it is neutral across the gap; with the passivant, it has the charge +1 across the gap, as a fixed charge or an ionised donor": ["HSE06", "HISS", "r²SCAN"]}, "lowest_held_charges_as_the_Fermi_level_rises_through_that_gap": {"bare": {"HSE06": ["0"], "HISS": ["0"], "TASK": ["0"], "r²SCAN": ["0"]}, "passivated": {"HSE06": ["+1"], "HISS": ["+1"], "r²SCAN": ["+1"]}}, "charge_transition_levels_eV": {"bare": "No deep level was found.", "passivated": "No deep level was found."}, "agreement_of_the_functionals": {"spread_of_the_binding_energy_at_mid-gap": "0.54 eV, or 12% of HSE06's binding energy", "all_give_the_reaction_with_the_elements_one_sign": true, "all_give_one_effect_on_the_gap": true}, "bare_at_mid-gap_in_HSE06": [{"charge": "0", "net_spin_moment_mu_B": 0, "atoms": [{"atom": "La271", "bonds_angstrom": {"O62": 2.247, "O105": 2.322, "O210": 2.377, "O115": 2.434, "O119": 2.594, "O84": 2.653, "O134": 2.802, "O113": 2.968, "O98": 3.048}, "iao_charge": 1.29}, {"atom": "Ga3", "bonds_angstrom": {"O260": 1.868, "O103": 1.91, "O138": 1.93, "O74": 1.967, "O266": 1.969}, "iao_charge": 1.01, "iao_charge_in_the_clean_stack": 0.99}, {"atom": "O268", "bonds_angstrom": {"Al169": 1.723, "Ga12": 1.86, "In40": 2.407}, "bond_angles_degrees": [98.9, 107.8, 152.8], "iao_charge": -0.87, "iao_charge_in_the_clean_stack": -0.85}, {"atom": "Ga12", "bonds_angstrom": {"O74": 1.801, "O83": 1.86, "O268": 1.86, "O259": 1.924}, "bond_angles_degrees": [82.0, 99.5, 104.2, 118.7, 125.3, 126.8], "iao_charge": 1.13, "iao_charge_in_the_clean_stack": 1.11}, {"atom": "O119", "bonds_angstrom": {"Al169": 1.773, "Al146": 1.82, "Ga7": 1.963, "La271": 2.594}, "bond_angles_degrees": [90.8, 91.4, 93.8, 101.3, 130.5, 136.3], "iao_charge": -0.84, "iao_charge_in_the_clean_stack": -0.81}, {"atom": "Ga14", "bonds_angstrom": {"O264": 1.824, "O113": 1.86, "O84": 1.899, "O260": 1.902}, "bond_angles_degrees": [84.7, 100.3, 108.7, 110.9, 113.1, 132.7], "iao_charge": 1.06, "iao_charge_in_the_clean_stack": 1.07}, {"atom": "O138", "bonds_angstrom": {"Ga3": 1.93, "Zn44": 1.964, "In38": 2.117}, "bond_angles_degrees": [94.5, 102.7, 108.1], "iao_charge": -0.95, "iao_charge_in_the_clean_stack": -0.88}, {"atom": "In25", "bonds_angstrom": {"O225": 2.072, "O106": 2.078, "O122": 2.176, "O134": 2.184, "O229": 2.246}, "iao_charge": 1.31, "iao_charge_in_the_clean_stack": 1.31}], "new_bonds_angstrom": {"Ga3–O260": 1.87, "Ga14–O113": 1.86, "In25–O134": 2.18, "In39–O117": 2.16, "In40–O268": 2.41, "Zn44–O104": 2.12, "O62–La271": 2.25, "O84–La271": 2.65, "O98–La271": 3.05, "O105–La271": 2.32, "O113–Al157": 1.81, "O113–Al192": 1.89, "O113–La271": 2.97, "O115–La271": 2.43, "O119–Al146": 1.82, "O119–La271": 2.59, "O134–La271": 2.8, "Al169–O268": 1.72, "O210–La271": 2.38}, "broken_bonds_angstrom": {"Ga3–O268": 2.92, "Ga12–O119": 3.42, "Ga14–O138": 2.41, "In25–O117": 2.99, "In39–O72": 3.03, "In40–O105": 2.94, "Zn44–O264": 2.52, "O113–Al146": 4.18, "O113–Al169": 5.54, "O134–Al179": 2.48, "Al157–O260": 4.19, "Al180–O268": 3.25, "Al192–O260": 3.34}, "largest_move_of_a_host_atom_angstrom": {"within 5 Å": 4.11, "beyond": 0.7}, "included_correction_for_periodic_images_eV": 0.0}], "passivated_in_HSE06": [{"charge": "+1", "net_spin_moment_mu_B": 0, "atoms": [{"atom": "La271", "bonds_angstrom": {"O113": 2.246, "O62": 2.314, "O84": 2.367, "O134": 2.431, "O210": 2.435, "O105": 2.623, "O115": 2.826}, "iao_charge": 1.27}, {"atom": "H272", "bonds_angstrom": {"O134": 1.01}, "iao_charge": 0.37}, {"atom": "Ga7", "bonds_angstrom": {"O225": 1.856, "O117": 1.861, "O102": 1.87, "O119": 1.873}, "bond_angles_degrees": [86.8, 97.7, 107.9, 114.3, 124.0, 125.2], "iao_charge": 1.17, "iao_charge_in_the_clean_stack": 1.17}, {"atom": "O84", "bonds_angstrom": {"Ga14": 1.775, "Zn59": 1.909, "La271": 2.367}, "bond_angles_degrees": [98.4, 114.6, 118.5], "iao_charge": -0.9, "iao_charge_in_the_clean_stack": -0.89}, {"atom": "Ga14", "bonds_angstrom": {"O84": 1.775, "O264": 1.793, "O260": 1.938, "O115": 1.974}, "bond_angles_degrees": [85.1, 98.8, 102.5, 108.1, 120.8, 130.6], "iao_charge": 1.08, "iao_charge_in_the_clean_stack": 1.07}, {"atom": "O138", "bonds_angstrom": {"Ga3": 1.948, "Zn44": 2.01, "Zn59": 2.066, "In38": 2.15}, "bond_angles_degrees": [89.2, 93.0, 106.4, 111.7, 113.1, 140.8], "iao_charge": -1.01, "iao_charge_in_the_clean_stack": -0.88}, {"atom": "In25", "bonds_angstrom": {"O225": 2.06, "O106": 2.116, "O229": 2.15, "O122": 2.168}, "bond_angles_degrees": [83.0, 90.9, 96.5, 111.2, 120.9, 127.9], "iao_charge": 1.33, "iao_charge_in_the_clean_stack": 1.31}, {"atom": "O117", "bonds_angstrom": {"Ga8": 1.84, "Ga7": 1.861, "In39": 2.38}, "bond_angles_degrees": [96.6, 109.2, 146.8], "iao_charge": -0.83, "iao_charge_in_the_clean_stack": -0.82}], "new_bonds_angstrom": {"Ga7–O117": 1.86, "Ga14–O115": 1.97, "In39–O117": 2.38, "Zn47–O240": 2.06, "Zn59–O138": 2.07, "O62–La271": 2.31, "O84–La271": 2.37, "O105–La271": 2.62, "O113–La271": 2.25, "O115–La271": 2.83, "O134–La271": 2.43, "O134–H272": 1.01, "Al179–O266": 1.74, "O210–La271": 2.43}, "broken_bonds_angstrom": {"Ga7–O84": 3.09, "Ga14–O138": 3.04, "In25–O117": 3.14, "In31–O117": 3.36, "Zn47–O266": 2.89, "Zn59–O266": 2.55, "O82–Al171": 2.59, "O106–Al179": 3.28, "O134–Al179": 3.86}, "largest_move_of_a_host_atom_angstrom": {"within 5 Å": 1.9, "beyond": 1.07}, "included_correction_for_periodic_images_eV": 0.16, "near_atoms_angstrom": {"O134": [0.67, -0.97, 0.23], "H272": [-0.09, -1.39, -0.28], "La271": [0.09, 1.39, 0.28], "O62": [-2.08, 0.65, -0.04], "O210": [0.03, 0.35, 2.48], "Al149": [2.4, -0.71, -0.69], "Al171": [0.78, -1.24, 2.17], "O112": [-0.99, 0.2, -2.49], "O105": [2.32, 1.1, -1.08], "O106": [-0.77, -2.57, -1.03], "O130": [1.89, -1.01, -2.39], "O84": [-0.65, 2.96, -1.33], "In31": [0.07, -1.47, -3.04], "O205": [-0.86, -1.92, 2.65], "O113": [1.63, 2.95, 0.79], "In25": [0.58, -3.58, 0.25], "O204": [2.82, -2.44, -0.35], "O229": [1.69, -2.77, 1.9], "Zn59": [-1.29, 2.19, -2.95], "Ga11": [-2.64, -2.87, -1.04], "O115": [-0.75, 3.86, 1.37], "Ga14": [-1.79, 3.86, -0.31], "O260": [-3.14, 2.93, 0.72], "O122": [-0.92, -4.38, 1.61], "O119": [2.98, 3.78, -1.52], "Ga8": [3.31, -3.52, -1.72], "O117": [1.84, -4.27, -2.54], "O225": [0.78, 5.44, -0.29], "O138": [-2.84, 3.55, -3.14], "Ga7": [1.6, 5.0, -1.89], "O102": [0.68, 4.65, -3.48], "Ga3": [-4.57, 2.73, -2.74], "O264": [-2.51, 5.49, -0.51], "In39": [0.61, -4.56, -4.56], "Zn44": [-3.42, 5.35, -2.48], "In38": [-2.62, 3.46, -5.28]}}], "hydrogen's_vibrations_in_r²SCAN": {"charge": "+1", "stretches_with_only_that_bond's_atoms_moving_per_cm": [{"bond": "O134–H272", "length_angstrom": 0.977, "with_H": {"harmonic": 3503, "anharmonic_fundamental": 3284}, "with_D": {"harmonic": 2550, "anharmonic_fundamental": 2434}}], "harmonic_modes_of_its_H_with_all_other_atoms_held_per_cm": [623, 1000, 3407], "their_zero_point_energy_eV": {"H": 0.312, "D": 0.221}}, "higher_forms_with_the_passivant": {"charge +1": {"HSE06": [{"eV_higher": 0.14, "net_spin_moment_mu_B": 0, "new_bonds_angstrom": {"Ga6–O258": 2.23, "Ga7–O117": 1.85, "In25–O204": 2.48, "In39–O117": 2.34, "Zn44–O104": 2.23, "O62–La271": 2.26, "O84–La271": 2.65, "O84–H272": 0.98, "O98–La271": 3.02, "O105–La271": 2.9, "O113–La271": 2.22, "O115–La271": 2.47, "O134–La271": 2.6, "O210–La271": 2.31}, "broken_bonds_angstrom": {"Ga7–O84": 3.46, "In25–O117": 3.53, "In31–O117": 3.23, "Zn44–O264": 2.4, "O82–Al171": 2.45}}], "r²SCAN": [{"eV_higher": 0.05, "net_spin_moment_mu_B": 0, "new_bonds_angstrom": {"Ga6–O258": 2.18, "Ga7–O117": 1.87, "In25–O204": 2.45, "In39–O117": 2.33, "Zn44–O104": 2.22, "O62–La271": 2.27, "O84–La271": 2.65, "O84–H272": 0.98, "O98–La271": 3.06, "O105–La271": 2.9, "O113–La271": 2.23, "O115–La271": 2.47, "O134–La271": 2.61, "O210–La271": 2.32}, "broken_bonds_angstrom": {"Ga7–O84": 3.49, "In25–O117": 3.48, "In31–O117": 3.1, "O82–Al171": 2.48}}, {"eV_higher": 0.27, "net_spin_moment_mu_B": 0, "new_bonds_angstrom": {"In25–O204": 2.45, "In39–O117": 2.17, "Zn47–O240": 2.11, "Zn59–O138": 2.25, "O62–La271": 2.4, "O84–La271": 2.59, "O105–La271": 2.71, "O113–La271": 2.22, "O115–La271": 2.56, "O134–La271": 2.5, "O134–H272": 1.0, "Al149–O246": 2.18, "Al169–O268": 2.07, "Al179–O266": 1.77, "O210–La271": 2.36}, "broken_bonds_angstrom": {"In25–O117": 2.6, "In39–O72": 3.13, "Zn47–O266": 2.46, "Zn59–O266": 3.1, "O82–Al171": 2.61, "O106–Al179": 3.17, "O134–Al179": 3.91}}, {"eV_higher": 0.54, "net_spin_moment_mu_B": 0, "new_bonds_angstrom": {"Ga3–O260": 1.86, "Ga6–O258": 2.16, "Ga14–O113": 1.86, "In25–O134": 2.3, "In25–O204": 2.44, "In39–O117": 2.24, "In40–O268": 2.44, "Zn44–O104": 2.25, "Zn59–O138": 2.23, "O62–La271": 2.25, "O84–La271": 2.72, "O98–La271": 2.98, "O105–La271": 2.4, "O112–H272": 0.98, "O113–Al157": 1.82, "O113–Al192": 1.88, "O115–La271": 2.39, "O119–Al146": 1.82, "O119–La271": 2.54, "O134–La271": 2.78, "Al169–O268": 1.72, "O210–La271": 2.31}, "broken_bonds_angstrom": {"Ga3–O268": 2.93, "Ga12–O119": 3.46, "Ga14–O138": 2.38, "In25–O117": 3.09, "In40–O105": 2.9, "O82–Al171": 2.51, "O113–Al146": 4.28, "O113–Al169": 5.44, "Al157–O260": 4.22, "Al180–O268": 3.33, "Al192–O260": 3.32}}, {"eV_higher": 0.59, "net_spin_moment_mu_B": 0, "new_bonds_angstrom": {"Ga3–O260": 1.89, "Ga6–O258": 2.21, "Ga14–O113": 1.88, "In25–O134": 2.2, "In39–O117": 2.21, "In40–O268": 2.47, "Zn44–O104": 2.08, "O62–La271": 2.24, "O84–La271": 2.61, "O105–La271": 2.35, "O113–Al157": 1.79, "O113–Al192": 1.97, "O113–La271": 2.79, "O115–La271": 2.78, "O115–H272": 1.03, "O119–Al146": 1.78, "O119–La271": 2.6, "O134–La271": 2.65, "Al169–O268": 1.72, "O210–La271": 2.4}, "broken_bonds_angstrom": {"Ga3–O268": 2.84, "Ga12–O119": 3.47, "In25–O117": 2.77, "In39–O72": 3.04, "In40–O105": 2.74, "Zn44–O264": 2.52, "O82–Al171": 2.36, "O113–Al146": 4.03, "O113–Al169": 5.53, "O134–Al179": 2.65, "Al157–O260": 4.15, "Al180–O268": 3.21, "Al192–O260": 3.32}}, {"eV_higher": 0.83, "net_spin_moment_mu_B": 0, "new_bonds_angstrom": {"Ga6–O258": 1.94, "In25–O134": 2.4, "In25–O204": 2.49, "In31–O106": 2.2, "In39–O117": 2.15, "Zn44–O104": 2.21, "Zn47–O240": 2.14, "Zn59–O138": 2.27, "O62–La271": 2.58, "O62–H272": 0.98, "O84–La271": 2.62, "O105–La271": 2.68, "O113–La271": 2.22, "O115–La271": 2.49, "O134–La271": 2.62, "Al169–O268": 1.93, "Al179–O266": 1.7, "O210–La271": 2.35, "O260–La271": 3.08}, "broken_bonds_angstrom": {"Ga6–O266": 3.03, "In25–O117": 2.77, "In39–O72": 3.09, "Zn59–O266": 3.13, "O82–Al171": 2.49, "O106–Al179": 3.09, "O134–Al179": 3.92, "Al180–O260": 2.85}}, {"eV_higher": 0.93, "net_spin_moment_mu_B": 0, "new_bonds_angstrom": {"Ga3–O260": 1.87, "Ga6–O258": 2.18, "Ga14–O113": 1.88, "In25–O134": 2.25, "In39–O117": 2.18, "In40–O268": 2.47, "Zn44–O104": 2.17, "O62–La271": 2.22, "O84–La271": 2.69, "O98–La271": 2.86, "O105–La271": 2.51, "O105–H272": 0.98, "O113–Al157": 1.82, "O113–Al192": 1.91, "O113–La271": 2.84, "O115–La271": 2.36, "O119–Al146": 1.83, "O119–La271": 2.59, "O134–La271": 2.88, "Al169–O268": 1.71, "O210–La271": 2.31}, "broken_bonds_angstrom": {"Ga3–O268": 3.0, "Ga12–O119": 3.5, "In25–O117": 2.96, "In39–O72": 2.88, "In40–O105": 3.05, "O82–Al171": 2.56, "O113–Al146": 4.14, "O113–Al169": 5.58, "Al157–O260": 4.2, "Al180–O268": 3.3, "Al192–O260": 3.33}}, {"eV_higher": 0.98, "net_spin_moment_mu_B": 0, "new_bonds_angstrom": {"In25–O204": 2.36, "In39–O117": 2.23, "Zn44–O104": 2.15, "O62–La271": 2.29, "O84–La271": 2.77, "O98–La271": 2.73, "O105–La271": 2.56, "O105–H272": 0.97, "O113–La271": 2.25, "O115–La271": 2.4, "O122–Al146": 2.18, "O134–La271": 2.77, "O210–La271": 2.27}, "broken_bonds_angstrom": {"In25–O117": 2.7, "In39–O72": 3.07, "In40–O105": 3.2, "Zn44–O264": 2.53, "O82–Al171": 2.64}}, {"eV_higher": 1.18, "net_spin_moment_mu_B": 0, "new_bonds_angstrom": {"Ga7–O113": 2.06, "O62–H272": 0.98, "O66–La271": 3.04, "O82–Al176": 2.19, "O82–La271": 2.45, "O113–La271": 2.28, "O115–La271": 2.66, "Al169–O268": 1.92, "O210–La271": 2.29, "O239–La271": 2.48, "O254–La271": 2.58}, "broken_bonds_angstrom": {"Ga12–O268": 2.5, "O82–Al149": 2.7, "O98–Al154": 2.55, "Al157–O260": 2.63, "Al188–O229": 2.53}}, {"eV_higher": 1.35, "net_spin_moment_mu_B": 0, "new_bonds_angstrom": {"Ga3–O260": 1.86, "Ga14–O113": 1.9, "In25–O134": 2.31, "In25–O204": 2.41, "In39–O117": 2.17, "In40–O268": 2.43, "Zn44–O104": 2.08, "O62–La271": 2.41, "O62–H272": 0.97, "O84–La271": 2.65, "O105–La271": 2.32, "O113–Al157": 1.82, "O113–Al192": 1.88, "O113–La271": 2.96, "O115–La271": 2.38, "O119–Al146": 1.83, "O119–La271": 2.51, "O134–La271": 2.77, "Al169–O268": 1.72, "O210–La271": 2.34}, "broken_bonds_angstrom": {"Ga3–O268": 2.91, "Ga12–O119": 3.43, "In25–O117": 2.96, "In39–O72": 2.87, "In40–O105": 2.94, "Zn44–O264": 2.57, "O82–Al171": 2.49, "O113–Al146": 4.12, "O113–Al169": 5.62, "Al157–O260": 4.17, "Al180–O268": 3.23, "Al192–O260": 3.31}}]}}, "charges_tried_and_not_held_with_the_passivant": {"r²SCAN": {"0": "an electron lay in the stack's own empty states, wholly or in part"}}, "run_times": ["r²SCAN relaxation in our DFT code, 34 runs (270 to 271 atoms): 71 to 609 s each on 16 vCPUs (AMD EPYC).", "search of the defect's forms with the learned potential PET-MAD, 6 runs (270 to 271 atoms): 246 to 536 s each on 16 vCPUs (AMD EPYC, Intel Xeon).", "r²SCAN single point with a search for lower states in our DFT code, 5 runs (270 to 271 atoms): 123 to 155 s each on 16 vCPUs (AMD EPYC).", "r²SCAN rough single points on the proposed forms in our DFT code, 17 runs (270 to 271 atoms): 40 to 403 s each on 16 vCPUs (AMD EPYC, AMD EPYC 9755, Intel Xeon).", "r²SCAN relaxation in our DFT code, 26 runs (270 to 271 atoms): 14 to 34 s each on one H100.", "relaxations with a learned potential, and not DFT, 11 runs (270 to 271 atoms): 6 to 23 s each on one shared H100.", "r²SCAN single point with a search for lower states in our DFT code, 3 runs (270 to 271 atoms): 13 to 24 s each on one H100.", "HSE06 relaxation in our DFT code, 2 runs (270 to 271 atoms): 19 to 29 s each on one H200.", "HSE06 single point with a search for lower states in our DFT code (270 atoms): 35 s on one H200.", "HSE06 relaxation in our DFT code, 5 runs (270 to 271 atoms): 18 to 43 s each on one H100.", "HSE06 single point with a search for lower states in our DFT code, 3 runs (270 to 271 atoms): 41 to 44 s each on one H100.", "HISS single point with a search for lower states in our DFT code, 3 runs (270 to 271 atoms): 59 to 63 s each on one H100.", "TASK single point with a search for lower states in our DFT code (270 atoms): 14 s on one H100.", "TASK single point with a search for lower states in our DFT code (270 atoms): 129 s on 16 vCPUs (AMD EPYC).", "r²SCAN displacements of hydrogen in our DFT code (271 atoms): 784 s on 16 vCPUs (AMD EPYC 9755).", "HSE06 relaxation in our DFT code (271 atoms): 598 s on 16 vCPUs (AMD EPYC).", "HSE06 relaxation in our DFT code (271 atoms): 389 s on 32 vCPUs (AMD EPYC).", "HSE06 single point with a search for lower states in our DFT code, 2 runs (271 atoms): 563 to 644 s each on 32 vCPUs (AMD EPYC)."]}